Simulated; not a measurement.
{"formula": "CrSnS3", "space_group": "R-3", "property": "Mössbauer parameters", "of": {"nucleus": "119Sn"}, "method": {"name": "r²SCAN+rVV10", "program": "dft", "known_error": "In our tests its isomer shifts missed 27 measured ones by 0.12 mm/s on average, and its splittings were typically a quarter off, and too large for tin(II)."}, "notes": ["The parameters are for atoms at rest. Velocities are for the γ ray of 23.87 keV. The splitting has the sign of eQVzz, for the excited level's tabulated quadrupole moment Q of −132 mb (Stone, IAEA, INDC(NDS)-0833, 2021). A site's number counts its element's sites in the structure's order.", "The hyperfine field rests on the calculated magnetic order, leaves out its orbital and dipolar parts, and isn't given as a value. At Sb in Pd₂MnSb it was 15% too large (Phys. Rev. C 13, OSTI 7362589).", "The isomer shift is against CaSnO₃ or SnO₂, from the density at the nucleus by a straight line that is fitted to the measured shifts of 27 sites. How well it ranks similar crystals hasn't been tested.", "Spin–orbit coupling is left out, which can move the gradients at and beside Sn. In our tests it moved some heavy elements' by next to nothing, and Bi's in Bi₂Se₃ by over half.", "The gradients are those of the magnetic state, whose order, uneven filling of the orbitals or slight distortion can give a site a gradient or an asymmetry that the structure's symmetry forbids.", "The remaining notes are on the crystal's structure and ground state.", "Without a U, the gap in r²SCAN+rVV10 of a compound with moments on an open d shell can be several times too narrow.", "r²SCAN+rVV10 can choose the wrong magnetic order, or give one to a crystal that really has none."], "caution": "The crystal's structure or ground state is in some doubt; see the notes after the results.", "structure": {"cell": {"a": 6.187, "c": 37.921}, "sites": [["Cr", "6c", 0, 0, 0.0899], ["Cr", "6c", 0, 0, 0.424], ["Sn", "6c", 0, 0, 0.2319], ["Sn", "6c", 0, 0, 0.3219], ["S", "18f", 0, 0.3405, 0.7215], ["S", "18f", 0.0016, 0.6339, 0.7933]], "relaxed_in": "r²SCAN+rVV10", "starting_structure": "a guess, made by putting other elements into a structure that a learned potential had relaxed, and scaling its cell"}, "values": {"sites": {"Sn1": {"isomer_shift_mm_per_s": 1.43, "quadrupole_splitting_mm_per_s": -1.02, "Vzz_1e21_V_per_m2": 12.3, "asymmetry": 0, "Vzz_axis": "along c", "contact_hyperfine_field_T": null}, "Sn2": {"isomer_shift_mm_per_s": 3.65, "quadrupole_splitting_mm_per_s": 0.49, "Vzz_1e21_V_per_m2": -5.94, "asymmetry": 0, "Vzz_axis": "along c", "contact_hyperfine_field_T": null}}, "mean_isomer_shift_mm_per_s": 2.54}, "ground_state": {"method": "r²SCAN+rVV10", "program": "dft", "energy_above_hull_meV_per_atom": 65, "magnetic_order": "antiferromagnetic", "kind_of_order_is_decided_in_this_method": false}, "notes_on_the_results": {"notes": ["At Sn1 the calculation gives a contact hyperfine field of size 75.1 T.", "At Sn2 the calculation gives a contact hyperfine field of size 2.4 T.", "By Löwdin's projections, Sn1's valence shell holds 1.22 s and 1.94 p electrons, of which the p orbital along the axis of Vzz holds 0.60 electrons, and the two across it 0.67 each on average; Sn2's valence shell holds 1.83 s and 1.64 p electrons, of which the p orbital along the axis of Vzz holds 0.60 electrons, and the two across it 0.52 each on average. These counts move charge from anions to cations, so they compare only between sites with like neighbours, and to about 0.03 electron. In our tests an imbalance of under 0.2 electron followed the gradient poorly. In a few test crystals an s electron was worth about +3.6 mm/s of shift, and a p electron −0.4.", "The remaining notes are on the crystal's structure and ground state.", "The crystal's relaxation began in space group R-3 with 10 atoms in the primitive cell, and didn't keep that symmetry.", "The magnetic order is undecided, since the lowest states are too close to rank with confidence.", "The pattern of the opposed spins is in doubt, since the order that was lowest in rougher runs seems to lack a change of structure by which the ground state gained."]}, "run_times": {"this_property": ["r²SCAN+rVV10 single point with electric field gradients (40 atoms, 64 k-points, spin-polarised): 1.7 min on 16 vCPUs (AMD EPYC).", "r²SCAN+rVV10 single point (40 atoms, 64 k-points, spin-polarised): 92 s on 16 vCPUs (AMD EPYC).", "Together these used 52 vCPU-minutes."]}}